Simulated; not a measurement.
{"formula": "Sc7In3N2", "space_group": "Cmmm", "property": "Raman spectrum", "method": {"name": "harmonic modes at Γ, from force constants by perturbation theory in r²SCAN", "program": "The DFT code, with our own scripts for the modes and their symmetries", "known_error": "In our tests on 8 metals, half of 23 measured Raman lines were met within 2.1%, but three were 13 to 15% off."}, "notes": ["Only a few kinds of bond are examined in naming a mode's motion, so it may also stretch others.", "The lines' areas aren't calculated.", "The k-points can move a metal's low modes far: in our tests a denser mesh raised one by half in one metal, and made a large imaginary one real in another."], "caution": "Some of these results are doubtful; see the notes after them.", "values": {"lines_allowed_by_symmetry": 15, "strongest_line_cm-1": null, "strongest_line_percent_of_area": null, "strongest_line_efficiency_1e-9_per_cm_per_sr": null, "total_efficiency_1e-9_per_cm_per_sr": null, "lines": [{"frequency_cm-1": 79, "symmetry": "B1g", "kinetic_energy_and_motion": "In 77%, Sc 21%"}, {"frequency_cm-1": 91, "symmetry": "B3g", "kinetic_energy_and_motion": "In 67%, Sc 31%"}, {"frequency_cm-1": 105, "symmetry": "Ag", "kinetic_energy_and_motion": "In 95%"}, {"frequency_cm-1": 155, "symmetry": "B1g", "kinetic_energy_and_motion": "Sc 74%, In 20%"}, {"frequency_cm-1": 158, "symmetry": "B3g", "kinetic_energy_and_motion": "Sc 64%, In 33%"}, {"frequency_cm-1": 178, "symmetry": "Ag", "kinetic_energy_and_motion": "Sc 93%"}, {"frequency_cm-1": 192, "symmetry": "B3g", "kinetic_energy_and_motion": "Sc 99%"}, {"frequency_cm-1": 203, "symmetry": "Ag", "kinetic_energy_and_motion": "Sc 100%"}, {"frequency_cm-1": 226, "symmetry": "B1g", "kinetic_energy_and_motion": "Sc 98%"}, {"frequency_cm-1": 265, "symmetry": "Ag", "kinetic_energy_and_motion": "Sc 100%"}, {"frequency_cm-1": 266, "symmetry": "B3g", "kinetic_energy_and_motion": "Sc 90%"}, {"frequency_cm-1": 278, "symmetry": "B1g", "kinetic_energy_and_motion": "Sc 93%"}, {"frequency_cm-1": 457, "symmetry": "B1g", "kinetic_energy_and_motion": "N 86%; stretches Sc–N"}, {"frequency_cm-1": 462, "symmetry": "Ag", "kinetic_energy_and_motion": "N 97%; stretches Sc–N"}, {"frequency_cm-1": 484, "symmetry": "B3g", "kinetic_energy_and_motion": "N 84%, Sc 16%; stretches Sc–N"}], "optical_modes_by_where_symmetry_allows_them": {"Raman": "5Ag + 5B1g + 5B3g", "infrared": "6B1u + 6B2u + 6B3u"}}, "structure": {"cell": {"a": 4.481, "b": 22.636, "c": 4.399}, "sites": [["Sc", "2a", 0, 0, 0], ["Sc", "4i", 0, 0.1975, 0], ["Sc", "4i", 0, 0.3988, 0], ["Sc", "4j", 0, 0.0967, 0.5], ["In", "2c", 0.5, 0, 0.5], ["In", "4j", 0, 0.3047, 0.5], ["N", "4i", 0, 0.0983, 0]], "relaxed_in": "r²SCAN", "starting_structure": "a calculated one from the Alexandria database"}, "ground_state": {"method": "r²SCAN", "program": "dft", "energy_above_hull_meV_per_atom": 34, "magnetic_order": "none"}, "notes_on_the_results": {"notes": ["In r²SCAN the crystal has no gap, so any laser would be in resonance.", "A separate calculation of its harmonic spectrum, by frozen waves, found no imaginary mode at its own wavevectors."]}, "run_times": {"this_property": ["r²SCAN DFPT Γ-point phonons with their ground state (12 atoms, 480 k-points): 96 min on 16 vCPUs (Intel Xeon)."]}}